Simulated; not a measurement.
{"formula": "Ag2Zn2Mo3O12", "space_group": "P1", "property": "orbital make-up of the electronic states", "method": {"name": "r²SCAN, with Löwdin's projections of the states", "program": "our DFT code", "known_error": "In our tests on 61 crystals, our DFT code and VASP agreed within 0.05 eV on a centre and 1 point on a share nine times in ten, but another choice of orbitals often changes a share by 10 to 60% of itself, and typically moves a centre by 0.1 eV, or by 0.3 for an early metal's d and 0.7 for a metal's p."}, "notes": ["Our DFT code projects the states on free atoms' orbitals, made orthogonal by Löwdin's method, and our own script averages over energy, so counts and shares are approximate.", "A shell's centre is the mean energy of the middle 80% of its filled states, over all its element's atoms, and its marks are the means around their 10% and 90% points. Its count includes its share of the bonds, so a formally empty shell has one too.", "What a shell has below the lowest energy that is counted, as in the 2s bands of N, O and F, is left out, so its count can be short.", "In our tests against measurement (in arXiv:1505.05245 and arXiv:2007.11150), r²SCAN put the d states of Zn and Cd 1.6 to 3.2 eV too high.", "Energies are from the valence-band top, and states are counted down to −12 eV, or −17 for Zn 3d. A shell may have gaps between its marks, so its centre is a mean and needn't be a level. Weight in a distant band can pull a mark far out, and the centre too.", "The shares of the highest filled and the lowest empty state are means over any states that are degenerate with them. Those within 0.3 eV can differ, since a flatter band nearby can outweigh that state.", "The rest of the states lies in shells that aren't named, such as most elements' outer s, or in no orbital, as between the atoms. Most metals' empty p shells aren't projected on, so their neighbours' counts and shares take in part of that weight.", "The remaining notes are on the crystal's structure and ground state.", "r²SCAN puts Cu's and Ag's filled d levels too high, so such a compound's gap is typically 0.8 to 1.5 eV too narrow, and can close."], "caution": "The crystal's structure or ground state is in some doubt; see the notes after the results.", "structure": {"cell": {"a": 6.99, "b": 8.678, "c": 10.314, "alpha": 107.79, "beta": 104.95, "gamma": 103.58}, "sites": [["Ag", "1a", 0, 0, 0], ["Ag", "1a", 0.1476, 0.163, 0.6979], ["Ag", "1a", 0.3227, 0.2962, 0.289], ["Ag", "1a", 0.6434, 0.1427, 0.6338], ["Zn", "1a", 0.0291, 0.6076, 0.7453], ["Zn", "1a", 0.2881, 0.6809, 0.536], ["Zn", "1a", 0.6301, 0.4455, 0.1223], ["Zn", "1a", 0.6929, 0.8431, 0.1623], ["Mo", "1a", 0.0764, 0.3955, 0.0045], ["Mo", "1a", 0.2514, 0.8955, 0.2786], ["Mo", "1a", 0.4442, -0.0218, 0.8783], ["Mo", "1a", 0.5367, 0.5528, 0.8082], ["Mo", "1a", 0.7763, 0.7321, 0.4739], ["Mo", "1a", 0.8729, 0.3083, 0.4051], ["O", "1a", -0.0164, 0.665, 0.5592], ["O", "1a", -0.0009, 0.8724, 0.1591], ["O", "1a", 0.1069, 0.515, 0.8965], ["O", "1a", 0.127, 0.4165, 0.4131], ["O", "1a", 0.1885, 0.8713, 0.8693], ["O", "1a", 0.2186, 0.7784, 0.3883], ["O", "1a", 0.3269, 0.4244, 0.1276], ["O", "1a", 0.3356, 0.627, 0.7254], ["O", "1a", 0.3885, 0.114, 0.3967], ["O", "1a", 0.4054, 0.8271, 0.178], ["O", "1a", 0.4456, 0.9372, 0.6979], ["O", "1a", 0.4513, 0.3281, 0.7167], ["O", "1a", 0.4937, 0.1993, 0.9638], ["O", "1a", 0.5398, 0.6332, 0.4909], ["O", "1a", 0.5832, 0.5917, -0.0045], ["O", "1a", 0.636, 0.9177, -0.0158], ["O", "1a", 0.6849, 0.3737, 0.3007], ["O", "1a", 0.74, 0.6976, 0.2882], ["O", "1a", 0.7714, 0.6426, 0.7857], ["O", "1a", 0.8188, 0.0881, 0.3168], ["O", "1a", 0.8446, 0.954, 0.5672], ["O", "1a", 0.8771, 0.3502, 0.5874], ["O", "1a", 0.9102, 0.4497, 0.0992], ["O", "1a", 0.9599, 0.1757, 0.8805]], "relaxed_in": "r²SCAN", "starting_structure": "a calculated one from the Materials Project"}, "values": {"filled_shells": {"Ag 4d": {"electrons_per_atom": 9.8, "centre_eV": -1.81, "lower_mark_eV": -3.7, "upper_mark_eV": -0.6}, "Zn 3d": {"electrons_per_atom": 9.9, "centre_eV": -5.01, "lower_mark_eV": -6.2, "upper_mark_eV": -2.8}, "Mo 4d": {"electrons_per_atom": 3.4, "centre_eV": -5.04, "lower_mark_eV": -6.4, "upper_mark_eV": -3.0}, "O 2p": {"electrons_per_atom": 4.9, "centre_eV": -3.55, "lower_mark_eV": -6.0, "upper_mark_eV": -1.5}}, "shares_within_0.3_eV_of_the_valence_band_top_percent": {"Ag 4d": 57, "O 2p": 35, "Mo 4d": 4, "Zn 3d": 1, "the rest": 4}, "shares_within_0.3_eV_of_the_conduction_band_bottom_percent": {"Mo 4d": 50, "O 2p": 26, "Ag 4d": 1, "the rest": 23}, "shares_of_the_highest_filled_state_percent": {"Ag 4d": 54, "O 2p": 39, "Mo 4d": 3, "the rest": 3}, "shares_of_the_lowest_empty_state_percent": {"Mo 4d": 54, "O 2p": 27, "Ag 4d": 1, "the rest": 18}}, "ground_state": {"method": "r²SCAN", "program": "our DFT code", "energy_above_hull_meV_per_atom": 3, "magnetic_order": "none"}, "notes_on_the_results": {"notes": ["The remaining notes are on the crystal's structure and ground state.", "The crystal's relaxation moved far from the starting structure."]}, "run_times": {"this_property": ["Our DFT code, r²SCAN single point with density of states (38 atoms, 48 k-points, 378-point k-mesh for the density of states): 5.8 min on 16 vCPUs (AMD EPYC)."]}}